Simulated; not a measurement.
{"material": "amorphous SiO₂/largely crystalline HfO₂ with an oxide layer of 75% Ge and 25% Th", "family": "dipole layers between amorphous silica and largely crystalline hafnia", "design": {"dopant": "Ge", "codopant": "Th", "share": 25}, "added_cations_1e14_per_cm2": {"Ge": 5.44, "Th": 1.81}, "method": "Learned potentials made this structure. NEP89 quenched the two films, and PET-MAD relaxed them, and then, with every mass set to 25 u, melted the middle of the stack at 5000 K, held it at 3200 K for 4.5 ps, cooled it to 1400 K in 9 ps and then to 100 K, and relaxed it. r²SCAN at 500 eV (PAW, Γ point, dipole correction) then relaxed it for up to 12 steps, towards 0.12 eV/Å. Atoms tagged 0 stayed where the potentials put them, and those tagged 2 moved as one body. The undoped stacks' and crystalline oxides' values were calculated beforehand in the DFT code, with the same PAW files. A threshold shift is the vacuum step of a blank, which is the same stack with a layer of HfO₂, less this stack's.", "check_against_measurements": "This method missed its check: for six elements, differences between mean shifts were 0.32 V off, where 0.25 was allowed and predicting no change gives 0.44. That supports a large change's direction, and not its size. The other quantities are unchecked. No measured shift was compared for Ge. No measured shift was compared for Th.", "limits": "There is no silicon channel, gate metal or fixed charge, and the layer was put at the interface by hand. The potentials have no explicit long-range electrostatics. PET-MAD's energies favour large dipoles more than r²SCAN's do, so it probably exaggerates differences between layers. The slab's free faces can set its gap. The melt's height is fixed by an assumed volume for each oxide, which the added thickness mostly repeats.", "note": "This is one small glass. Its step scatters from glass to glass by 0.6 to 1.2 V, depending on the layer, so only the mean of many is a prediction. A state's shares are as the DFT code divides it among the atoms, and another division would give other shares.", "zero_of_the_shifts": "The blank only adds HfO₂ to HfO₂, which should shift nothing, yet its vacuum step lies 0.26 ± 0.05 V from that of the stack with no layer, for an unknown cause. So the zero of these shifts is unsure by about that much, and those from the blank were mostly more negative than the measured ones. This layer's mean shift is negative from the blank and positive from the stack with no layer, so the calculation doesn't show which way it moves a threshold.", "threshold_shift_of_all_cells_V": {"mean": -0.106, "standard_error": 0.07, "cells": 124, "mean_from_the_stack_with_no_layer": 0.166}, "r2SCAN": {"vacuum_step_hafnia_less_silica_eV": -2.394, "slab_gap_eV": 4.026, "highest_filled_state_shares": {"O": 0.96, "Si": 0.02, "Hf": 0.0, "Th": 0.01, "Ge": 0.0}, "lowest_empty_state_shares": {"O": 0.4, "Si": 0.0, "Hf": 0.6, "Th": 0.0, "Ge": 0.0}, "threshold_shift_V": 0.932, "largest_force_left_eV_per_angstrom": 0.499, "dopants": {"Ge": {"effective_coordination_number": 4.07, "oxygen_bond_angstrom": 1.756, "share_of_its_oxygens_on_Si": 0.33, "share_of_its_oxygens_on_Hf": 0.48}, "Th": {"effective_coordination_number": 4.82, "oxygen_bond_angstrom": 2.284, "share_of_its_oxygens_on_Si": 0.44, "share_of_its_oxygens_on_Hf": 0.44}}, "Si_O_Si_bridges": 41, "oxygens_on_one_Si": 14, "O_O_bonds": 0}, "structure_from_the_learned_potentials": {"cell_angstrom": [10.5, 10.5, 29.0], "elements": "O Si O O O O O O O O O O O Si Si Si O O Si Si O O O O Si Si O Si Si O Si O Si O O O O Si O Si Si O O O Si O O O O O Si O O O O O O O Si O Si O Si O O Si Si Si Si O O O Hf O O Hf Hf O O O O O O O O O O O O Hf O O O Hf O Hf O O O O O O Hf O Hf O O Hf Hf Hf O O Hf O O O Hf Hf O O O O Hf O Hf Hf O Hf O Hf O Hf O O Hf Hf O O O Hf O O O Hf O Th Ge Ge O Ge O O O O O O O O O Ge O Th O Ge Ge O O O", "tags": "011001110001000011001101111100011001001110000010100101100001111000110011111211222221112122211112112122211122112122221122112121221122211222111212111111111111111111111111", "positions_angstrom": [[9.02, 7.674, 5.928], [8.275, 7.646, 12.021], [2.678, 8.252, 10.62], [6.569, 7.898, 8.538], [5.704, 0.952, 7.579], [2.317, 2.033, 11.652], [8.231, 6.047, 12.274], [2.959, 1.771, 9.139], [7.184, 9.766, 5.99], [5.627, 4.313, 5.362], [6.888, 3.154, 7.246], [1.597, 3.86, 9.955], [9.786, 10.264, 5.887], [10.114, 6.482, 6.266], [3.222, 9.884, 6.208], [6.782, 3.162, 5.618], [9.615, 8.394, 12.529], [1.648, 7.744, 13.049], [4.653, 4.762, 6.627], [9.652, 3.538, 5.902], [5.721, 5.941, 10.207], [3.292, 5.873, 10.683], [3.261, 10.345, 7.76], [4.16, 3.584, 10.521], [4.84, 5.65, 15.821], [2.29, 6.869, 9.873], [1.516, 10.47, 10.238], [0.205, 8.12, 13.699], [9.175, 4.836, 8.524], [6.327, 1.685, 5.128], [5.993, 0.391, 6.056], [7.241, 10.415, 9.807], [1.653, 0.559, 11.777], [0.166, 2.249, 5.761], [3.303, 5.57, 6.203], [0.577, 4.561, 12.35], [5.41, 5.811, 7.593], [2.508, 6.942, 6.62], [5.464, 0.436, 11.624], [4.648, 5.041, 11.012], [7.667, 8.949, 9.227], [2.224, 7.022, 8.212], [3.272, 8.268, 6.127], [9.987, 6.098, 7.858], [8.67, 9.215, 6.418], [1.891, 0.118, 5.586], [8.208, 8.054, 10.458], [4.352, 3.371, 7.464], [6.092, 2.327, 9.599], [10.084, 5.055, 5.456], [0.534, 0.724, 6.29], [9.623, 4.419, 10.042], [1.067, 7.062, 5.908], [2.727, 10.071, 12.517], [5.224, 3.1, 18.245], [8.748, 9.251, 8.04], [8.274, 3.358, 5.046], [9.363, 3.619, 7.485], [5.638, 2.512, 8.052], [5.457, 4.705, 12.372], [6.531, 1.142, 10.643], [4.248, 7.899, 12.759], [0.545, 4.79, 10.743], [4.597, 10.316, 5.488], [0.81, 0.624, 7.92], [6.348, 6.304, 8.793], [2.772, 2.824, 10.327], [2.84, 8.484, 12.236], [2.168, 0.381, 8.809], [7.698, 5.417, 8.788], [7.376, 1.997, 11.833], [0.833, 6.34, 10.362], [10.03, 0.68, 14.501], [6.112, 5.024, 16.752], [7.247, 8.906, 20.317], [1.963, 0.76, 23.521], [0.069, 2.386, 17.928], [5.139, 6.365, 19.301], [3.712, 7.159, 23.953], [3.712, 9.966, 23.893], [7.21, 9.968, 23.901], [7.213, 1.91, 23.952], [3.712, 4.717, 23.899], [6.344, 1.005, 16.675], [7.247, 3.783, 20.324], [0.842, 4.638, 15.353], [8.952, 4.763, 21.945], [8.582, 9.721, 17.909], [8.961, 7.485, 22.137], [8.961, 0.763, 23.523], [5.46, 10.011, 21.94], [1.865, 2.571, 14.224], [9.548, 2.846, 13.856], [5.658, 10.118, 19.842], [0.142, 3.312, 20.357], [1.962, 6.011, 23.526], [2.104, 8.836, 18.335], [2.384, 6.311, 18.963], [8.951, 10.012, 21.939], [8.624, 5.122, 15.989], [7.21, 4.719, 23.907], [5.461, 4.763, 21.944], [5.463, 0.762, 23.525], [0.063, 5.994, 20.159], [5.461, 4.553, 19.83], [3.779, 8.906, 20.278], [3.712, 1.907, 23.951], [0.213, 3.348, 22.425], [6.9, 2.833, 16.844], [1.716, 4.545, 19.755], [1.96, 4.759, 21.943], [5.62, 9.279, 14.912], [3.714, 8.597, 22.422], [1.963, 2.232, 22.134], [5.462, 7.484, 22.14], [1.959, 10.008, 21.938], [3.987, 7.694, 18.428], [9.086, 4.588, 19.718], [0.21, 9.967, 23.891], [0.213, 7.159, 23.951], [7.158, 0.898, 19.731], [0.305, 9.37, 14.706], [0.213, 8.596, 22.421], [8.562, 2.86, 17.989], [7.212, 3.353, 22.428], [0.668, 7.376, 18.849], [7.214, 7.161, 23.954], [3.713, 3.348, 22.425], [0.13, 4.434, 18.187], [7.116, 9.615, 16.582], [0.214, 1.908, 23.95], [8.961, 6.013, 23.528], [5.464, 2.235, 22.139], [7.326, 7.641, 16.357], [8.775, 10.254, 19.772], [5.463, 6.012, 23.529], [8.962, 2.236, 22.137], [0.211, 4.717, 23.896], [0.214, 8.88, 20.212], [1.95, 10.164, 19.801], [3.656, 3.806, 20.305], [1.962, 7.482, 22.136], [4.488, 2.04, 13.938], [7.212, 8.602, 22.425], [6.999, 8.311, 12.836], [7.514, 4.086, 12.905], [3.689, 2.193, 18.14], [10.228, 5.877, 15.838], [7.939, 5.861, 18.668], [0.568, 3.691, 13.876], [10.094, 6.802, 14.395], [10.394, 7.026, 17.113], [4.095, 6.804, 16.639], [0.287, 0.78, 19.245], [3.891, 4.396, 15.472], [8.153, 0.054, 14.902], [3.707, 0.816, 19.251], [2.126, 2.962, 18.404], [5.485, 9.137, 18.073], [3.396, 2.764, 15.025], [3.486, 1.744, 16.464], [6.152, 0.761, 13.709], [0.292, 0.657, 12.612], [7.56, 6.1, 17.006], [5.614, 7.893, 13.825], [6.95, 2.969, 14.835], [0.096, 1.542, 16.208], [5.636, 6.291, 14.546]]}, "structure_after_r2SCAN": {"cell_angstrom": [10.5, 10.5, 29.0], "elements": "O Si O O O O O O O O O O O Si Si Si O O Si Si O O O O Si Si O Si Si O Si O Si O O O O Si O Si Si O O O Si O O O O O Si O O O O O O O Si O Si O Si O O Si Si Si Si O O O Hf O O Hf Hf O O O O O O O O O O O O Hf O O O Hf O Hf O O O O O O Hf O Hf O O Hf Hf Hf O O Hf O O O Hf Hf O O O O Hf O Hf Hf O Hf O Hf O Hf O O Hf Hf O O O Hf O O O Hf O Th Ge Ge O Ge O O O O O O O O O Ge O Th O Ge Ge O O O", "tags": "011001110001000011001101111100011001001110000010100101100001111000110011111211222221112122211112112122211122112122221122112121221122211222111212111111111111111111111111", "positions_angstrom": [[9.02, 7.674, 5.928], [8.251, 7.694, 12.036], [2.614, 8.331, 10.518], [6.569, 7.898, 8.538], [5.704, 0.952, 7.579], [2.246, 2.118, 11.579], [8.2, 6.105, 12.278], [2.928, 1.797, 9.098], [7.184, 9.766, 5.99], [5.627, 4.313, 5.362], [6.888, 3.154, 7.246], [1.56, 3.939, 9.896], [9.786, 10.264, 5.887], [10.114, 6.482, 6.266], [3.222, 9.884, 6.208], [6.782, 3.162, 5.618], [9.55, 8.338, 12.733], [1.657, 7.869, 12.962], [4.653, 4.762, 6.627], [9.652, 3.538, 5.902], [5.693, 5.972, 10.201], [3.238, 5.941, 10.696], [3.261, 10.345, 7.76], [4.116, 3.652, 10.394], [4.551, 5.827, 15.555], [2.235, 6.912, 9.855], [1.487, 10.505, 10.222], [0.271, 8.068, 13.77], [9.175, 4.836, 8.524], [6.327, 1.685, 5.128], [5.993, 0.391, 6.056], [7.22, 10.399, 9.778], [1.625, 0.631, 11.726], [0.166, 2.249, 5.761], [3.303, 5.57, 6.203], [0.534, 4.619, 12.337], [5.41, 5.811, 7.593], [2.508, 6.942, 6.62], [5.302, 0.465, 11.44], [4.584, 5.087, 10.971], [7.677, 8.938, 9.222], [2.224, 7.022, 8.212], [3.272, 8.268, 6.127], [9.987, 6.098, 7.858], [8.67, 9.215, 6.418], [1.891, 0.118, 5.586], [8.287, 8.11, 10.474], [4.352, 3.371, 7.464], [6.102, 2.366, 9.588], [10.084, 5.055, 5.456], [0.534, 0.724, 6.29], [9.589, 4.419, 10.052], [1.067, 7.062, 5.908], [2.73, 10.18, 12.464], [4.94, 3.374, 17.959], [8.748, 9.251, 8.04], [8.274, 3.358, 5.046], [9.363, 3.619, 7.485], [5.638, 2.512, 8.052], [5.361, 4.7, 12.322], [6.482, 1.118, 10.563], [4.25, 8.012, 12.509], [0.508, 4.836, 10.729], [4.597, 10.316, 5.488], [0.81, 0.624, 7.92], [6.348, 6.304, 8.793], [2.727, 2.883, 10.246], [2.815, 8.599, 12.115], [2.168, 0.381, 8.809], [7.698, 5.417, 8.788], [7.288, 1.914, 11.796], [0.78, 6.389, 10.362], [9.845, 0.563, 14.319], [5.802, 5.229, 16.522], [6.929, 9.294, 19.942], [1.636, 1.138, 23.116], [-0.139, 2.762, 17.425], [4.693, 6.741, 18.973], [3.385, 7.537, 23.548], [3.385, 10.344, 23.488], [6.884, 10.346, 23.496], [6.887, 2.287, 23.546], [3.386, 5.094, 23.494], [6.141, 1.19, 16.423], [6.926, 4.103, 19.948], [0.34, 4.253, 15.451], [8.626, 5.141, 21.54], [8.386, 9.861, 17.635], [8.635, 7.862, 21.732], [8.635, 1.14, 23.118], [5.134, 10.389, 21.535], [1.675, 2.568, 14.066], [9.352, 2.778, 13.583], [5.328, 10.446, 19.437], [-0.137, 3.732, 19.92], [1.636, 6.389, 23.12], [1.735, 9.216, 17.928], [1.956, 6.71, 18.476], [8.625, 10.39, 21.534], [8.324, 5.313, 15.636], [6.884, 5.097, 23.502], [5.135, 5.141, 21.539], [5.137, 1.139, 23.12], [-0.276, 6.392, 19.767], [5.169, 4.948, 19.417], [3.431, 9.255, 19.879], [3.386, 2.285, 23.546], [-0.114, 3.725, 22.02], [6.656, 3.024, 16.636], [1.424, 4.989, 19.374], [1.633, 5.136, 21.538], [5.368, 9.433, 14.701], [3.388, 8.974, 22.017], [1.636, 2.61, 21.729], [5.136, 7.862, 21.735], [1.633, 10.385, 21.533], [3.601, 8.041, 18.0], [8.751, 4.931, 19.363], [-0.116, 10.344, 23.486], [-0.113, 7.537, 23.546], [6.824, 1.241, 19.248], [0.265, 9.361, 14.741], [-0.114, 8.974, 22.016], [8.38, 3.177, 17.698], [6.886, 3.73, 22.023], [0.234, 7.806, 18.441], [6.887, 7.538, 23.549], [3.386, 3.726, 22.02], [-0.2, 4.912, 17.742], [6.887, 9.791, 16.326], [-0.112, 2.285, 23.545], [8.634, 6.391, 23.123], [5.138, 2.612, 21.734], [6.98, 7.834, 15.992], [8.482, 10.664, 19.384], [5.137, 6.39, 23.124], [8.636, 2.614, 21.732], [-0.115, 5.095, 23.491], [-0.127, 9.282, 19.852], [1.617, 10.531, 19.399], [3.346, 4.21, 19.901], [1.636, 7.859, 21.731], [4.323, 2.301, 13.694], [6.885, 8.979, 22.02], [6.947, 8.397, 12.748], [7.45, 4.113, 12.754], [3.381, 2.554, 17.865], [10.045, 5.794, 15.948], [7.512, 6.114, 18.338], [0.34, 3.634, 13.77], [10.571, 6.633, 14.481], [9.717, 7.296, 16.88], [3.799, 7.037, 16.288], [0.004, 1.198, 18.837], [3.545, 4.6, 15.253], [7.931, 0.074, 14.683], [3.36, 1.202, 18.993], [1.843, 3.41, 17.994], [5.153, 9.415, 17.72], [3.203, 2.929, 14.79], [3.276, 1.934, 16.245], [5.894, 0.886, 13.523], [0.241, 0.635, 12.518], [7.283, 6.311, 16.635], [5.521, 8.014, 13.671], [6.766, 3.104, 14.679], [-0.202, 1.534, 15.969], [5.423, 6.393, 14.311]]}, "run_times": ["melt and quench of 2 cells with the learned potential PET-MAD, 64 runs (168 atoms): 2,076 to 5,942 s each on 4 vCPUs (AMD EPYC, Intel Xeon).", "r²SCAN relaxation, 127 runs (168 atoms): 163 to 1,431 s each on 16 vCPUs (AMD EPYC, Intel Xeon).", "HSE06 single point, 4 runs (168 atoms): 518 to 877 s each on 16 vCPUs (AMD EPYC, Intel Xeon)."]}